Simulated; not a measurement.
{"formula": "Y3Fe5O12", "space_group": "Ia-3d", "property": "the elastic constants, and the bulk, shear and Young's moduli", "method": {"name": "small strains, starting from the crystal as relaxed in PBEsol", "program": "our DFT code", "run_in": "PBEsol", "as_run": ["Our DFT code strained the relaxed crystal, in PBEsol."], "in_general": "The cell is strained slightly along each independent direction, its atoms are relaxed, and the elastic constants are read from the stresses, in the ground state's own method and magnetic order. The moduli are Hill's means for a dense polycrystal at 0 K. They say how a perfect crystal gives at first, and nothing of when it yields or breaks. Our DFT code, VASP or ABINIT gives the forces and stresses, and our own scripts fit the constants to them. Outside our DFT code they also relax the atoms, and they correct VASP's stress for its cutoff."}, "notes": ["Our DFT code strained the relaxed crystal, in PBEsol."], "structure": {"cell": {"a": 12.242}, "sites": [["Y", "24c", 0.125, 0, 0.25], ["Fe", "16a", 0, 0, 0], ["Fe", "24d", 0.375, 0, 0.25], ["O", "96h", 0.0275, 0.0569, 0.65]], "relaxed_in": "PBEsol", "starting_structure": "a measured one from the Crystallography Open Database"}, "values": {"bulk_modulus_in_GPa": 160, "shear_modulus_in_GPa": 69, "Young's_modulus_in_GPa": 180}, "notes_on_the_results": {"notes": ["Elastic constants in GPa (atoms relaxed under strains of about 1%): C₁₁ = 252, C₁₂ = 114, C₄₄ = 68.1.", "A polycrystal, by Hill's mean: bulk modulus 160 GPa, shear modulus 68.6 GPa, Young's modulus 180 GPa, Poisson's ratio 0.31."]}, "run_times": {"this_calculation": ["Our DFT code, PBEsol relaxation in a fixed cell for the elastic constants, 2 runs (80 atoms, 7×7×7 k-mesh, spin-polarised, 6 steps): 22 to 25 min each on 32 vCPUs (AMD EPYC).", "Our DFT code, PBEsol relaxation in a fixed cell for the elastic constants (80 atoms, 7×7×7 k-mesh, spin-polarised, 1 step): 3.7 min on 16 vCPUs (AMD EPYC).", "Together these used 26 vCPU-hours."]}}